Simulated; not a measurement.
{"reaction": "Fe(tfac)3 → Fe(tfac)2 + tfac", "what": "Loss of tfac from tris(trifluoroacetylacetonato)iron as a radical, in the gas", "ligands": {"tfac": "trifluoroacetylacetonato"}, "about": "Each species is calculated as one uncharged molecule in vacuum, in its lowest form found, whatever its form in a real solid, liquid or vapour. Molecules are chosen to fill series, and some have never been made.", "series": ["Loss of tfac from M(tfac)3 as a radical, in the gas", "Loss of X from FeX3 as a radical, in the gas"], "method": {"program": "The DFT code, in Gaussian basis sets, with all electrons and scalar relativity (X2C).", "structures": "Shapes, conformers and spins were searched with the learned potential OrbMol-v2. The lowest few of each spin were then relaxed in PBE0-D3(BJ), which also gave the harmonic vibrations. That used x2c-TZVPPall on C and H, and the energies' basis on other atoms.", "energies": "Single points on those structures, each with a search for lower electronic states, in x2c-TZVPPall (quadruple zeta from K on) with added diffuse functions, and with no counterpoise correction. Open shells are unrestricted, and so is a singlet where that lowers it. Each species has the spin that is lowest in ωB97M-V, which is the main method. ωB97M(2) is a double hybrid. Its second-order term can fail badly for a partly filled d shell, above all in the first row.", "thermal_terms": "An ideal gas at 1 bar, of rigid rotors with PBE0-D3(BJ)'s unscaled harmonic vibrations. The entropy of modes under about 100 cm⁻¹ is damped by Grimme's formula. Only one conformer counts, so entropies and free energies of floppy molecules are rough. All the methods share these terms, and the spin–orbit shift.", "charges_and_bond_orders": "Intrinsic charges and spin populations come from the DFT code's own form of intrinsic atomic orbitals, and bond orders are Wiberg–Mayer indices in similar orbitals.", "spin_orbit_coupling": "Only degenerate radicals' first-order lowering is counted, from their PBE0 orbitals, or for a free atom from the DFT code's built-in PBE atom."}, "check_against_measurements": "This reaction counts as unchecked, as the check had too few cases like it. On 30 measured transition metals' bond enthalpies (nearly all to F, Cl or methyl, and none of them to Zr or Hf), ωB97M-V is off by a mean of 18 kJ/mol (4.8%), and passes the marks that were set beforehand.", "check_of_the_search": "Of 139 random reactions that were searched again, with 2.5 times the effort and other random starts, 0 of 263 species and 2 of 32 saddles came out over 4 kJ/mol lower. The largest fall in a barrier was 41 kJ/mol (13%). The reaction enthalpies moved by a mean of 0.1 kJ/mol (0.04%). That leaves out 1 whose repeat hadn't ended.", "doubts": ["Some of these results are doubtful; see the notes after them."], "products_less_reactants": {"enthalpy_at_298_K_kJ_per_mol": {"ωB97M-V": 210.8, "PBE0-D3(BJ)": 207.9, "r²SCAN-D4": 241.3, "ωB97M(2)": 215.8}, "agreement": "The 4 values agree on its sign. They span 33 kJ/mol, or 16% of ωB97M-V's.", "its_parts_kJ_per_mol": {"ωB97M-V electronic energy": 223.5, "spin–orbit shift": 0.0, "PBE0-D3(BJ) zero-point energy": -12.6, "heating to 298 K": -0.1}, "PBE0-D3(BJ)_entropy_at_298_K_J_per_mol_K": 207, "ωB97M-V_Gibbs_energy_at_1_bar_kJ_per_mol": {"298 K": 149, "500 K": 104, "700 K": 59}, "D3(BJ)_dispersion's_part_of_PBE0's_value_kJ_per_mol": 24.0}, "the_broken_bond_in_PBE0-D3(BJ)": {"ligand": "tfac", "binds": "by 2 of its 2 possible donor atoms", "distances_Å": {"Fe–O": [2.01, 2.029]}, "sum_of_those_bonds'_orders": 0.61, "ligand's_intrinsic_charge_e": -0.62, "ligand's_Bader_charge_e": -0.67, "electronic_energy_to_part_the_unrelaxed_fragments_kJ_per_mol": 345, "their_relaxation_afterwards_kJ_per_mol": {"the rest": -72, "the ligand": -52}}, "repeat_with_ωB97M-V's_structures": {"reaction": {"enthalpy_at_298_K_kJ_per_mol": {"ωB97M-V": 215.2, "PBE0-D3(BJ)": 206.5, "r²SCAN-D4": 249.8, "ωB97M(2)": 223.4}, "change_from_the_first_kJ_per_mol": {"ωB97M-V electronic energy": 1.0, "zero-point energy": 2.7}}}, "ceilings_on_the_rate": {"method": "A rough ceiling, as no path was searched: the equilibrium constant, times the rate at which the two products would rejoin if every collision of hard spheres 5 Å across did so, and at most kT/h. A barrier to rejoining, a change of spin or the need to line up makes the real rate lower, perhaps by powers of ten. It's the forward rate alone, in the high-pressure limit, so a small molecule at a reactor's pressure can be far slower, and a surface far faster. The rates aren't checked against measurements, and an error of 10 kJ/mol changes one 8-fold at 300 °C. The methods share their entropies, whose error can be tenfold too, and isn't in the spread.", "200 °C": {"log10_of_the_rate_per_s": {"ωB97M-V": -2.6, "PBE0-D3(BJ)": -2.3, "r²SCAN-D4": -6.0, "ωB97M(2)": -3.1}, "spread_across_methods_in_powers_of_ten": 3.7, "in_ωB97M-V": {"set_by": "the products' parting", "ΔH_kJ_per_mol": 209, "log10_of_the_prefactor_of_exp(−ΔH/RT)_per_s": 20.5}}, "300 °C": {"log10_of_the_rate_per_s": {"ωB97M-V": 1.5, "PBE0-D3(BJ)": 1.8, "r²SCAN-D4": -1.3, "ωB97M(2)": 1.1}, "spread_across_methods_in_powers_of_ten": 3.0, "in_ωB97M-V": {"set_by": "the products' parting", "ΔH_kJ_per_mol": 208, "log10_of_the_prefactor_of_exp(−ΔH/RT)_per_s": 20.5}}, "400 °C": {"log10_of_the_rate_per_s": {"ωB97M-V": 4.4, "PBE0-D3(BJ)": 4.6, "r²SCAN-D4": 2.0, "ωB97M(2)": 4.0}, "spread_across_methods_in_powers_of_ten": 2.6, "in_ωB97M-V": {"set_by": "the products' parting", "ΔH_kJ_per_mol": 207, "log10_of_the_prefactor_of_exp(−ΔH/RT)_per_s": 20.5}}}, "species": [{"species": "Fe(tfac)3", "name": "tris(trifluoroacetylacetonato)iron", "formula": "C15H12F9FeO6", "spin": "sextet", "⟨S²⟩_in_ωB97M-V": 8.756, "spins_tried": ["doublet", "quartet", "sextet"], "electronic_energies_of_other_low_spins_over_this_one_kJ_per_mol": {"doublet": {"ωB97M-V": 35.2, "PBE0-D3(BJ)": 64.7, "r²SCAN-D4": 12.5, "ωB97M(2)": -23.5}, "quartet": {"ωB97M-V": 65.7, "PBE0-D3(BJ)": 80.8, "r²SCAN-D4": 55.6, "ωB97M(2)": 41.6}}, "starts_relaxed": {"by the learned potential": 102, "by DFT, until clearly higher": 6}, "in_PBE0-D3(BJ)": {"bonds_to_the_centre": [{"ligand": "tfac", "count": 2, "binds": "by 2 of its 2 possible donor atoms", "distances_Å": {"Fe–O": [2.01, 2.029]}, "sum_of_those_bonds'_orders": 0.61, "ligand's_intrinsic_charge_e": -0.62}, {"ligand": "tfac", "count": 1, "binds": "by 2 of its 2 possible donor atoms", "distances_Å": {"Fe–O": [2.005, 2.011]}, "sum_of_those_bonds'_orders": 0.62, "ligand's_intrinsic_charge_e": -0.62}], "angles_degrees": {"O–Fe–O": [86, 87, 88, 90, 91, 92, 95, 172, 177]}, "centre's_charge_e": {"intrinsic": 1.85, "Bader": 2.0}, "centre's_intrinsic_spin_population": 4.28, "dipole_moment_D": 3.58, "highest_filled_level_eV": -7.36, "orbital_gap_eV": 3.87, "zero_point_energy_kJ_per_mol": 712.4, "entropy_at_298_K_J_per_mol_K": 870, "strongest_harmonic_infrared_bands_[cm⁻¹,km/mol]": [[1192, 420], [1247, 606], [1338, 778], [1589, 672], [1673, 1857]], "atoms_Å": "Fe 0.000 0.000 0.000; F 3.619 0.028 3.094; C 3.288 -1.135 2.531; F 4.409 -1.840 2.363; F 2.514 -1.802 3.389; C 2.532 -0.894 1.217; O 1.469 -0.239 1.379; C 3.065 -1.379 0.039; C 2.467 -1.132 -1.211; C 3.126 -1.627 -2.456; O 1.387 -0.502 -1.365; H 3.992 -1.927 0.073; H 3.197 -0.810 -3.175; H 4.112 -2.046 -2.268; H 2.488 -2.393 -2.903; F -2.371 0.281 -4.014; C -2.773 1.151 -3.089; F -3.883 0.673 -2.525; F -3.092 2.289 -3.712; C -1.680 1.342 -2.028; O -1.375 0.271 -1.443; C -1.162 2.605 -1.820; C -0.164 2.855 -0.861; C 0.348 4.246 -0.672; O 0.347 1.971 -0.124; H -1.538 3.426 -2.408; H 0.171 4.549 0.361; H -0.120 4.959 -1.348; H 1.429 4.250 -0.824; F -1.627 -4.672 2.007; C -1.012 -4.068 0.989; F 0.253 -4.494 0.968; F -1.599 -4.468 -0.138; C -1.046 -2.537 1.094; O -0.464 -1.969 0.134; C -1.683 -1.953 2.172; C -1.793 -0.559 2.312; C -2.551 0.009 3.469; O -1.294 0.276 1.512; H -2.141 -2.589 2.912; H -3.312 0.696 3.095; H -1.862 0.593 4.083; H -3.017 -0.761 4.080"}}, {"species": "Fe(tfac)2", "name": "bis(trifluoroacetylacetonato)iron", "formula": "C10H8F6FeO4", "spin": "quintet", "⟨S²⟩_in_ωB97M-V": 6.02, "spins_tried": ["singlet", "triplet", "quintet"], "electronic_energies_of_other_low_spins_over_this_one_kJ_per_mol": {"triplet": {"ωB97M-V": 55.8, "PBE0-D3(BJ)": 73.3, "r²SCAN-D4": 44.4, "ωB97M(2)": 34.3}}, "starts_relaxed": {"by the learned potential": 46, "by DFT, until clearly higher": 10}, "in_PBE0-D3(BJ)": {"bonds_to_the_centre": [{"ligand": "tfac", "count": 2, "binds": "by 2 of its 2 possible donor atoms", "distances_Å": {"Fe–O": [1.951, 1.953]}, "sum_of_those_bonds'_orders": 0.63, "ligand's_intrinsic_charge_e": -0.71}], "angles_degrees": {"O–Fe–O": [91, 118, 120, 121]}, "centre's_charge_e": {"intrinsic": 1.41, "Bader": 1.53}, "centre's_intrinsic_spin_population": 3.75, "dipole_moment_D": 4.12, "highest_filled_level_eV": -6.36, "orbital_gap_eV": 4.17, "zero_point_energy_kJ_per_mol": 473.1, "entropy_at_298_K_J_per_mol_K": 661, "strongest_harmonic_infrared_bands_[cm⁻¹,km/mol]": [[1194, 461], [1220, 380], [1341, 717], [1581, 424], [1654, 764]], "atoms_Å": "Fe 0.000 0.000 0.000; F -1.216 4.439 -0.430; C -0.825 4.081 0.794; F -0.130 5.097 1.311; F -1.918 3.916 1.542; C -0.021 2.777 0.737; O -0.671 1.819 0.236; C 1.276 2.767 1.216; C 2.089 1.618 1.215; C 3.484 1.699 1.746; O 1.717 0.490 0.785; H 1.685 3.684 1.610; H 3.604 0.969 2.549; H 3.732 2.691 2.116; H 4.182 1.421 0.954; F -0.983 -3.503 -3.806; C -0.390 -2.343 -3.511; F -0.907 -1.408 -4.309; F 0.906 -2.464 -3.807; C -0.561 -1.944 -2.041; O -0.011 -0.843 -1.762; C -1.265 -2.782 -1.195; C -1.467 -2.505 0.170; C -2.248 -3.464 1.010; O -1.027 -1.476 0.756; H -1.678 -3.691 -1.601; H -2.580 -4.334 0.449; H -1.632 -3.785 1.853; H -3.115 -2.947 1.426"}}, {"species": "tfac", "name": "the neutral radical of the trifluoroacetylacetonato ligand", "formula": "C5H4F3O2", "smiles": "CC(=O)C=C([O])C(F)(F)F", "spin": "doublet", "⟨S²⟩_in_ωB97M-V": 0.773}], "notes_on_the_results": {"doubts": ["The methods disagree on the spin of Fe(tfac)3: the doublet is lower in ωB97M(2). Every value is for the sextet."]}, "run_times": ["search over shapes, conformers and spins, with the learned potential OrbMol-v2, 3 runs (14 to 43 atoms): 53 to 1,952 s each on 4 vCPUs (AMD EPYC).", "PBE0-D3(BJ) relaxations and vibrations, in the DFT code (43 atoms): 7,038 s on 32 vCPUs (AMD EPYC).", "single points in four functionals, with PBE0's charges and bond orders, in the DFT code, 4 runs (43 atoms): 666 to 1,015 s each on 32 vCPUs (AMD EPYC, Intel Xeon).", "PBE0-D3(BJ) relaxations and vibrations, in the DFT code (29 atoms): 9,698 s on 16 vCPUs (AMD EPYC).", "single points in four functionals, with PBE0's charges and bond orders, in the DFT code, 3 runs (29 atoms): 626 to 1,382 s each on 16 vCPUs (AMD EPYC).", "PBE0-D3(BJ) relaxations and vibrations, in the DFT code (14 atoms): 89 s on 8 vCPUs (AMD EPYC).", "single points in four functionals, with PBE0's charges and bond orders, in the DFT code, 2 runs (14 atoms): 87 to 222 s each on 8 vCPUs (AMD EPYC, Intel Xeon).", "PBE0-D3(BJ) single points of the two unrelaxed fragments, in the DFT code (29 atoms): 70 s on 16 vCPUs (AMD EPYC).", "ωB97M-V relaxation and vibrations, in the DFT code, 2 runs (29 to 43 atoms): 762 to 2,516 s each on 32 vCPUs (AMD EPYC, Intel Xeon).", "ωB97M-V relaxation and vibrations, in the DFT code (14 atoms): 183 s on 8 vCPUs (AMD EPYC)."]}